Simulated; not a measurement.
{"formula": "SnO2", "space_group": "Pnma", "property": "spin–orbit splittings at the band edges", "method": {"name": "r²SCAN with spin–orbit coupling", "program": "dft", "known_error": "In our tests on 11 semiconductors with no atom heavier than tellurium, r²SCAN's split-off energies were typically 5% under the measured ones (in Carrier and Wei, arXiv:cond-mat/0403409), while its gaps are usually too narrow, and its spin splittings have had only one test against measurement (Sakano et al., arXiv:1205.3005)."}, "notes": ["The bands, and so the gap, were made self-consistent with spin–orbit coupling, with no atom moved.", "The crystal has an inversion, which with time reversal keeps every level twofold, so no band's spins are split.", "Coordinates of k are in the reciprocal axes of the conventional cell.", "The remaining notes are on the crystal's structure and ground state.", "The gap of an oxide of Zn, Cd, In or tetravalent Sn in r²SCAN is often half the real one."], "structure": {"cell": {"a": 9.169, "b": 3.186, "c": 11.218}, "sites": [["Sn", "4c", 0.0593, 0.25, 0.1148], ["Sn", "4c", 0.0798, 0.25, 0.6058], ["O", "4c", 0.0752, 0.25, 0.9272], ["O", "4c", 0.2986, 0.25, 0.6481], ["O", "4c", 0.3838, 0.25, 0.9913], ["O", "4c", 0.4774, 0.25, 0.2148]], "relaxed_in": "r²SCAN", "starting_structure": "a calculated one from the Materials Project"}, "values": {"r²SCAN_gap_without_the_coupling_eV": 2.17, "r²SCAN_gap_with_the_coupling_eV": 2.17, "valence_top_at": "near k = (0, 0.08, 0)", "conduction_bottom_at": "Γ", "valence_spin_splitting_meV": 0, "valence_spin_splitting_coefficient_α_eV_Å": 0, "conduction_spin_splitting_meV": 0, "conduction_spin_splitting_coefficient_α_eV_Å": 0}, "measured": ["Measured on SnO2 (phase not stated): band gap 3.6 eV (bulk, approximate).", "Measured on SnO2 (P42/mnm): band gap 3.6 eV (bulk)."], "ground_state": {"method": "r²SCAN", "program": "dft", "energy_above_hull_meV_per_atom": 123, "magnetic_order": "none"}, "notes_on_the_results": {"notes": ["Without the coupling, neither edge is a threefold level that lies clear of the other bands, so no split-off energy is given.", "The remaining notes are on the crystal's structure and ground state.", "The crystal lies 123 meV per atom above another structure of this formula, one from the Materials Project in space group P4_2/mnm."]}, "run_times": {"this_property": ["r²SCAN+SOC single point with band energies (24 atoms, 32 k-points, with a search for the band edges over many further k-points): 13 s on 16 vCPUs (AMD EPYC)."]}}